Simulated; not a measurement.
{"film": "amorphous In–Ga–Zn oxide (In:Ga:Zn = 2:1:1)", "defect": "one added H", "method": "Plane-wave PAW DFT in VASP 6.6.1, with the potentials In_d, Ga_d_GW, Zn, O and H, at 450 eV, in a periodic amorphous cell of about 72 metal atoms, made self-consistent at the one k-point (¼, ¼, ¼). Each run begins with a rough one in PBEsol, which in a charged cell gives a BRMIX warning, as it starts from neutral atoms. Every run is a single point at a structure that r²SCAN relaxed in our DFT code, in a cell that a learned potential had quenched. A defect's structure is a minimum from a search about one site. It needn't be the lowest there, nor its charge the stable one. The cell has one defect for about 100 O, and a uniform background cancels any charge. Its O are matched to the perfect film's by the least movement, which also names any vacant site, and a distance from the defect is from the nearest of that site and its H. r²SCAN and LAK are meta-GGAs, and HSE06 is a screened hybrid. A quadrupole coupling, as NMR sees it, is C_Q = eQV_zz/h, where V_zz is the largest principal value in size of the electric field gradient at the nucleus, with the atoms at rest and no spin. η is that tensor's asymmetry, from 0 to 1, and near 1 the sign of C_Q means little. Q is 2.85783 for ²H, −25.58 for ¹⁷O, 772 for ¹¹⁵In, 107 for ⁷¹Ga and 122 for ⁶⁷Zn, in mb (Pyykkö, Mol. Phys. 116, 1328, 2018), the last good to 8%. The cores are frozen, so their polarisation is left out. The atoms described are any H, any hydroxyl's O, the nearest metal to any H on metal and, where electrons are trapped, the nearby metal or pair of metals whose spheres gain most s electrons in r²SCAN. Beside an H, those must also match the metals that hold the electrons in our DFT code. If that leaves no O or no metal, the most changed one is added, which is that within 4 Å whose 1s level the defect moves most, up or down. In, Ga and Zn count as bonded to O within 2.65, 2.35 and 2.5 Å, and to H within 2.45, 2.2 and 2.25, and H to O within 1.3.", "film's_making": "The film is modelled by 8 cubic, periodic and stoichiometric cells of 171 atoms, with no surface and no hydrogen of their own. A learned potential cooled each from a melt, at 10 K/ps from 1,900 to 700 K, at no pressure. r²SCAN relaxed the cells to zero pressure, though a cube keeps a shear stress of about 1 GPa, and aged them: it put a vacancy (neutral, and +2) or a proton at each O, or a hydride beside each metal atom, relaxed, undid that and relaxed again, and kept any form that was over 0.04 eV lower with no O–O or metal–metal bond. A wider search can still find lower ones. A sputtered or ALD film isn't made so, and its structure may differ.", "known_errors": "Against PySCF's r²SCAN with all electrons in 11 small molecules, the gradients at In, Ga and Zn were on average 10 to 12% too small with the usual potentials, and 2 to 4% with semicore ones, which free the next s and p shells. With either they were about 4% too small at O, and 3% too large at H. In four cells of amorphous InGaZnO₄, semicore potentials raised In's by 10%, Ga's by 9% and Zn's by 4%. No value here is corrected for that. In five defects' cells with the usual potentials, a cutoff of 600 eV or four k-points moved an element's in r²SCAN by under 1% on average. No larger cell was tried, and no second code has repeated a film.", "lab_check": "Against seven measured couplings of Zn, Ga and O in crystalline oxides and hydroxides, r²SCAN's median miss was 20%, which misses our bar of 15%, LAK's 20% and HSE06's 18%. r²SCAN's were 20 to 26% too small at three Ga, 43% at the one Zn, and up to 17% too large at three O. With semicore potentials, which we tried afterwards, its median miss was 18%. We found none at In or H, or in a film.", "series": "Quadrupole couplings: added H atoms in amorphous In–Ga–Zn oxide (In:Ga:Zn = 2:1:1)", "cell": {"name": "cell 7, site 160", "atoms_with_no_defect": "In36 Ga18 Zn18 O99", "side_Å": 13.11, "film's_density_g/cm³": 6.1}, "charge": "+1", "hydrogen_is": "a hydroxyl", "atoms_within_4_Å_of_the_defect_or_described_below,_by_their_numbers_in_this_cell,_xyz_in_Å": "H 171: 0.00 0.00 0.00; O 169: -0.36 -0.48 0.77; O 121: 0.20 1.50 -1.31; Ga 41: -1.98 0.23 1.42; Ga 46: 0.40 -2.13 1.39; Ga 48: -1.10 0.88 -2.41; O 145: -1.84 1.95 0.98; O 156: 0.17 -2.91 -0.35; In 6: -0.29 3.06 0.02; O 151: -1.17 -1.00 -2.68; Zn 60: 3.03 -0.40 0.51; O 74: 2.86 1.22 -0.41; O 93: 2.22 -2.10 1.06; Ga 53: -0.77 -2.68 -1.85; O 132: 1.85 -0.23 -2.78; O 160: -0.37 1.10 3.23; Ga 44: 2.34 1.42 -2.12; O 77: -3.46 -0.45 0.43; O 143: 0.55 -1.38 3.25; Ga 42: 1.31 0.37 3.31; O 139: 2.78 0.69 2.24; O 123: 0.98 3.10 1.67; Zn 62: 2.66 2.42 1.06; O 152: -2.64 1.77 -2.06; O 141: -2.42 -0.68 2.96", "nuclei": [{"nucleus": "²H of atom 171", "is": "a hydroxyl's H", "neighbours_(and_how_many_O_each_metal_has)": "nearest O at 0.981 and 2.00 Å; its O has Ga at 1.88 Å (4 O), Ga at 1.92 Å (5 O)", "C_Q_MHz": {"r²SCAN": 0.246, "LAK": 0.245, "HSE06": 0.247}, "η": {"r²SCAN": 0.09, "LAK": 0.09, "HSE06": 0.09}}, {"nucleus": "¹⁷O of atom 169", "is": "a hydroxyl's O", "neighbours_(and_how_many_O_each_metal_has)": "Ga at 1.88 Å (4 O), Ga at 1.92 Å (5 O); H at 0.981 Å", "from_the_defect_Å": 0.98, "in_the_perfect_film": "Ga at 1.86 Å (4 O), Ga at 1.95 Å (5 O), Ga at 1.97 Å (4 O)", "moved_from_there_Å": 0.5, "in_the_perfect_film_in_r²SCAN": {"C_Q_MHz": 5.86, "η": 0.72}, "C_Q_MHz": {"r²SCAN": 7.36, "LAK": 7.13, "HSE06": 7.54}, "η": {"r²SCAN": 0.84, "LAK": 0.94, "HSE06": 0.81}}, {"nucleus": "⁷¹Ga of atom 53", "is": "the most changed metal within 4 Å", "neighbours": "O at 1.79, 1.86, 1.87 and 1.92 Å; nearest metal In at 3.02 Å", "from_the_defect_Å": 3.35, "in_the_perfect_film": "O at 1.79, 1.85, 1.87 and 1.88 Å; nearest metal In at 2.99 Å", "moved_from_there_Å": 0.09, "in_the_perfect_film_in_r²SCAN": {"C_Q_MHz": -13.2, "η": 0.87}, "C_Q_MHz": {"r²SCAN": -15.6, "LAK": -15.6, "HSE06": -16.4}, "η": {"r²SCAN": 0.75, "LAK": 0.76, "HSE06": 0.74}}], "other_atoms_within_4_Å": {"columns": "the atom (and its neighbours), its distance from the defect in Å, C_Q in MHz in the perfect film in r²SCAN, the same here in r²SCAN, LAK and HSE06, and η here in r²SCAN", "rows": ["O 121 (InGa2) 2.00 5.52 -3.95 -3.76 -4.10 0.88", "Ga 41 (4 O) 2.45 -24.0 -24.7 -24.9 -25.8 0.20", "Ga 46 (5 O) 2.57 -8.6 8.9 9.0 9.1 0.16", "Ga 48 (4 O) 2.80 -20.9 20.5 20.6 21.4 0.14", "O 145 (In2Ga) 2.85 5.60 5.54 5.20 5.75 0.58", "O 156 (Ga2Zn) 2.94 3.70 4.53 4.20 4.70 0.97", "In 6 (5 O) 3.07 131 -141 -139 -148 0.91", "O 151 (InGa2Zn, was Ga2Zn) 3.09 -3.13 -3.75 -3.58 -3.90 0.17", "Zn 60 (4 O) 3.10 -32.2 -28.1 -28.2 -29.8 0.77", "O 74 (GaZn2) 3.14 4.74 5.21 4.84 5.39 0.40", "O 93 (GaZn3) 3.23 2.80 2.56 2.43 2.62 0.50", "O 132 (InGaZn) 3.35 3.69 4.21 3.85 4.46 0.73", "O 160 (Ga2Zn) 3.43 -4.18 -4.65 -4.47 -4.78 0.29", "Ga 44 (5 O) 3.46 18.7 20.7 21.2 21.5 0.62", "O 77 (In3Ga) 3.52 2.72 -2.83 -2.59 -2.99 0.88", "O 143 (InGa2Zn) 3.57 4.30 4.33 4.06 4.49 0.66", "Ga 42 (4 O) 3.58 19.2 -17.8 -17.7 -18.5 0.93", "O 139 (Ga2Zn2) 3.63 -3.18 -3.15 -3.04 -3.25 0.59", "O 123 (InGaZn) 3.65 5.23 5.38 5.10 5.51 0.55", "Zn 62 (4 O) 3.75 30.3 29.3 29.8 29.8 0.16", "O 152 (InGa2) 3.79 6.13 6.03 5.65 6.24 0.39", "O 141 (InGaZn) 3.88 4.63 4.95 4.52 5.22 0.10"]}, "run_times": ["r²SCAN ground state, with core levels and field gradients, in VASP, 2 runs (171 to 172 atoms): 644 to 991 s each on 16 vCPUs (Intel Xeon).", "LAK ground state, with core levels and field gradients, in VASP (172 atoms): 564 s on 16 vCPUs (AMD EPYC).", "HSE06 ground state, with core levels and field gradients, in VASP (172 atoms): 2,809 s on 16 vCPUs (Intel Xeon)."]}